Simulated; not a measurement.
{"formula": "FeRh2", "space_group": "I4_1/amd", "property": "relaxed structure and formation energy", "method": {"name": "r²SCAN", "program": "dft", "known_error": "On magnetic metals in our tests, it missed measured formation enthalpies by 0.08 eV per atom and volumes by 2% on average. Its competing phases and elements may have used any of our builds. Put on one zero, their energies agreed within 0.13 meV per atom in nine of ten, but about one magnetic run in fifty ended in another state."}, "notes": ["A learned potential took the relaxation's first steps, and DFT finished it. No distortion of lower symmetry was looked for, except any that an order of spins or orbitals brings, so the crystal may be unstable against one.", "The hull is built from a list of measured and predicted phases of these elements, in the same method. Most of those were relaxed by a learned potential and then loosely by DFT, which in a few left the potential's cell as it was.", "In our tests the cohesive energies of 22 transition metals missed by 0.4 eV per atom on average, and a compound carries its elements' errors in proportion.", "The states at the Fermi level are averaged over about 0.1 eV.", "A label such as Rh1 counts that element's sites, in the structure's order.", "The formation energy is relative to ferromagnetic bcc Fe and fcc Rh.", "r²SCAN puts the magnetic metals Cr, Fe and Co too low in energy beside many of their compounds, so one that has been made can seem unstable, most of all where that element is among its competing phases. In our tests, the formation energies of CoSb, Co₂P, Zr₂Co, HfCo₂, FeGe, FeSi and Cr₃Si lay about 0.1 to 0.2 eV per atom above measured ones, but those of Pt's alloys with Cr or Fe (CrPt₃, FePt, FePt₃ and Fe₃Pt) lay about as far below.", "r²SCAN can give a metal moments that are too large, or that the real one lacks, and can choose the wrong order."], "structure": {"origin_choice": 2, "cell": {"a": 3.735, "c": 23.037}, "sites": [["Fe", "8e", 0, 0.25, 0.2936], ["Rh", "8e", 0, 0.25, 0.1254], ["Rh", "8e", 0, 0.25, 0.7917]], "relaxed_in": "r²SCAN", "before_relaxation": {"source": "a calculated one from the Alexandria database", "space_group": "I4_1/amd", "origin_choice": 2, "cell": {"a": 3.776, "c": 23.008}, "sites": [["Fe", "8e", 0, 0.25, 0.2925], ["Rh", "8e", 0, 0.25, 0.1257], ["Rh", "8e", 0, 0.25, 0.7914]]}}, "values": {"formation_energy_eV_per_atom": -0.098, "energy_above_hull_meV_per_atom": 62, "cohesive_energy_eV_per_atom": 5.28, "band_gap_eV": 0.0, "states_at_fermi_level_per_eV_per_atom": 0.85, "unenhanced_sommerfeld_coefficient_mJ_per_K2_per_mol_of_atoms": 2.01, "density_g_per_cm3": 10.81, "volume_Å3_per_atom": 13.39, "magnetic_order": "antiferromagnetic", "kind_of_order_is_decided_in_this_method": true, "net_moment_μB_per_formula_unit": 0.0, "dimensions_of_bonding": 3, "is_polar": false, "nearest_neighbours_Å": {"Fe–Rh": 2.64}, "neighbours": {"Fe": "10 Rh (6 at 2.64, 2 at 2.65 and 2 at 2.71 Å) and 2 Fe at 2.74 Å [cuboctahedron]", "Rh1": "4 Fe (2 at 2.64 and 2 at 2.65 Å) and 8 Rh (4 at 2.64, 2 at 2.67 and 2 at 2.68 Å) [cuboctahedron]", "Rh2": "6 Fe (4 at 2.64 and 2 at 2.71 Å) and 6 Rh (2 at 2.67 and 4 at 2.68 Å) [cuboctahedron]"}, "lowest_mixture_of_other_formulas": [{"formula": "FeRh", "space_group": "Pm-3m", "share_of_atoms": 0.556, "formation_energy_eV_per_atom": -0.235, "structure_is_from": "the Materials Project"}, {"formula": "FeRh7", "space_group": "Fm-3m", "share_of_atoms": 0.444, "formation_energy_eV_per_atom": -0.065, "structure_is_from": "Alexandria"}], "energy_above_that_mixture_meV_per_atom": 62}, "notes_on_the_results": {"notes": ["Another structure of this formula, one from Alexandria in space group Cmmm, lies 1 meV per atom below the crystal, which counts as a tie, and has nearly the same volume."]}, "run_times": {"relaxation_and_ground_state": ["The learned potential PET-OMat, first guess at the structure, which DFT may not use (12 atoms): 8 s on 4 vCPUs (AMD EPYC).", "r²SCAN single point, 7 runs (12 atoms): from 20 s (72 k-points, spin-polarised) to 54 s (288 k-points, spin-polarised, light settings) on 4 vCPUs (Intel Xeon), summing to 4.4 min.", "r²SCAN single point, 9 runs (spin-polarised): from 9 s (12 atoms, 288 k-points, light settings) to 60 s (24 atoms, 196 k-points, light settings) on 16 vCPUs (Intel Xeon), summing to 4.8 min.", "r²SCAN relaxation, 4 runs (12 atoms, 256 k-points, spin-polarised): from 21 s to 44 s (both of those: 5 steps) on 16 vCPUs (Intel Xeon), summing to 2.1 min.", "r²SCAN single point with band energies (12 atoms, 675 k-points, bands at 275 k-points, spin-polarised): 56 s on 16 vCPUs (Intel Xeon).", "Together these used 2.4 vCPU-hours."]}}